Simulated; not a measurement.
{"formula": "KHIBr", "space_group": "Pm", "property": "one free layer's structure and bands, and the energy to peel it off the crystal", "method": {"name": "r²SCAN+rVV10", "program": "dft", "known_error": "In our tests its exfoliation energies lay within the wide scatter of measurements for three crystals and 35% under the one measurement for a fourth, the gaps of 11 monolayers were on average a fifth narrower than tunnelling spectra give on a substrate (which itself narrows them), and the ionisation energies of three dichalcogenides were within 0.15 eV of the usual values on a substrate, so that with the narrow gaps their affinities came out 0.4 to 0.6 eV too large, while wide-gap BN's ionisation energy was 1.5 eV too small."}, "notes": ["Energies are for each Å² that the layer has in the crystal.", "The layers touch through hydrogen atoms and may be held by hydrogen bonds, which hold none of the crystals in our tests.", "A layer's two faces differ, and the crystal's layers all point one way, so the free layer's energy includes that of the field across it, which the crystal lacks.", "The layer is polar, so its ionisation energies and affinities are for its lower face and then its upper one, by the heights in its structure.", "The layer's values leave out spin–orbit coupling, which can narrow a gap by several tenths of an eV, and move its edges, where they have I states.", "The shortest contact between the crystal's layers is H–I.", "The layer was relaxed with about 14 Å of vacuum between its images, keeping its symmetry, and wasn't tested for distortions or unstable vibrations. Its cell is converged to about 0.3% by its stress, with any steps made between relaxations in fixed cells.", "The space group and the ground state are the bulk crystal's, as are the sizes of the errors in the later notes, though their warnings about the method hold for the layer too.", "The remaining notes are on the crystal's structure and ground state.", "The gap of a halide in r²SCAN+rVV10 is typically 25 to 35% too narrow, by our tests.", "With spin–orbit coupling a gap in r²SCAN+rVV10 is usually too narrow, so it needn't be nearer the real one than the gap without."], "caution": "Some of these results are doubtful; see the notes after them.", "structure": {"free_layer": {"layer_group_in_its_standard_setting": "pm11", "cell": {"a": 4.735, "b": 4.952, "gamma": 90.0}, "columns": ["element", "x", "y", "height_Å"], "atoms": [["K", 0.0, 0.0494, 1.775], ["H", 0.5, 0.9321, -2.002], ["I", 0.5, 0.5511, 2.002], ["Br", 0.5, 0.15, -1.065]], "relaxed_in": "r²SCAN+rVV10"}, "bulk_crystal": {"cell": {"a": 4.746, "b": 4.624, "c": 6.78, "beta": 100.58}, "sites": [["K", "1a", 0, 0, 0], ["H", "1b", 0.1522, 0.5, 0.5383], ["I", "1b", 0.4515, 0.5, 0.8335], ["Br", "1b", 0.925, 0.5, 0.3499]], "relaxed_in": "r²SCAN+rVV10", "starting_structure": "a calculated one from the Alexandria database"}}, "values": {"exfoliation_energy_meV_per_Å2": 18.7, "exfoliation_energy_meV_per_atom": 102, "exfoliation_energy_without_relaxing_the_layer_meV_per_Å2": 30.8, "layer_band_gap_eV": 3.8, "layer_gap_is_direct": true, "layer_valence_top_at": "Γ", "layer_conduction_bottom_at": "Γ", "layer_ionisation_energy_eV": [4.98, 6.14], "layer_electron_affinity_eV": [1.18, 2.34], "layer_step_in_vacuum_level_eV": 1.16, "layer_magnetic_order": "none", "layer_thickness_between_outermost_nuclei_Å": 4.0, "layer_strain_when_freed_percent": {"least": 2.4, "greatest": 4.4}, "layer_spacing_in_the_crystal_Å": 6.67, "shortest_contact_between_layers_Å": 2.23}, "ground_state": {"method": "r²SCAN+rVV10", "program": "dft", "energy_above_hull_meV_per_atom": 65, "magnetic_order": "none"}, "notes_on_the_results": {"notes": ["The layer changes its shape when it's freed, with atoms moving by up to 0.5 Å.", "Where the edges lie is less sure than the gap, since other valleys may come close.", "The layer's gap in HSE06 isn't given, since that is set up only for a layer with a gap of its own whose two faces' vacuum levels differ by under 0.5 eV.", "In the DFT code's r²SCAN+rVV10, with no dipole correction, the layer's gap is 3.69 eV with spin–orbit coupling and 3.92 eV without. Without the dipole correction, the field of the layer's images can move both these results, so neither can be set against the 3.80 eV that it has with that correction.", "The gap with spin–orbit coupling isn't given as a value, since its run lacks a dipole correction.", "The free layer's field may be why its gap is narrower than the crystal's. Its two edges would then lie towards opposite faces, and light might be only weakly absorbed between them. Neither was calculated."]}, "run_times": {"this_property": ["r²SCAN+rVV10 single point, 15 runs (4 atoms): from 7 s to 12 s (both of those: 100 k-points) on 4 vCPUs (Intel Xeon), summing to 2.5 min.", "r²SCAN+rVV10 relaxation in a fixed cell, 9 runs (4 atoms): from 12 s (25 k-points, cell with vacuum, 2 steps) to 24 s (100 k-points, 8 steps) on 4 vCPUs (Intel Xeon), summing to 2.6 min.", "r²SCAN+rVV10 single point with band energies, 4 runs (4 atoms, cell with vacuum): from 10 s (24 k-points, bands at 10 k-points) to 28 s (25 k-points, bands at 62 k-points) on 4 vCPUs (Intel Xeon), summing to 74 s.", "r²SCAN+rVV10+SOC single point with band energies, 2 runs (4 atoms, 16 k-points, cell with vacuum): 8 s (with a search for the band edges over many further k-points) and 13 s (bands at 12 k-points) on 16 vCPUs (Intel Xeon).", "Together these used 31 vCPU-minutes."]}}